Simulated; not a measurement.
{"formula": "Zr(PO4)F", "space_group": "C2/c", "property": "point defect", "of": {"defect": "F on O's site", "site": ["O", "8f", 0.1553, 0.0084, 0.408]}, "method": {"name": "r²SCAN supercell at one k-point, searched from several starting structures in PBEsol, corrected for its size, and set against HSE06's band edges", "program": "VASP 6.6.1, with our DFT code for the band edges and the permittivity, and pydefect 0.10.1 for the correction"}, "notes": ["The remaining notes are on the crystal's structure and ground state.", "The gap in r²SCAN is typically 20 to 30% too narrow, by our tests."], "caution": "Some of these results are doubtful; see the notes after them.", "values": {"host_band_gap_eV": 6.13, "stable_charges": [1, -1], "transition_levels": [{"charges": "+1/-1", "above_valence_band_eV": 4.48, "below_conduction_band_eV": 1.65}], "formation_energy_with_fermi_level_at_valence_band_top_eV": {"+1": -2.81, "0": 2.32, "-1": 6.14}, "formation_energy_with_fermi_level_in_mid_gap_eV": 0.25, "growth_for_these_energies": {"favours_the_defect": "most", "chemical_potentials_from_elements_at_0_K_eV": {"F": -3.87, "O": -3.41}, "in_equilibrium_with": ["the phases into which the crystal would decompose, in its place", "elemental P", "solid ZrF₄ from the Materials Project", "solid ZrP₂O₇ (structure by analogy)", "solid Zr₂O(PO₄)₂ from the Materials Project"]}, "opposite_growth": {"chemical_potentials_from_elements_at_0_K_eV": {"F": -2.72, "O": -1.1}, "in_equilibrium_with": ["the phases into which the crystal would decompose, in its place", "O₂ gas at 1000 K and 1 bar", "solid ZrF₄ from the Materials Project", "solid ZrP₂O₇ (structure by analogy)", "solid Zr₂O(PO₄)₂ from the Materials Project"], "adds_to_formation_energy_eV": 1.15}}, "structure": {"cell": {"a": 7.717, "b": 7.373, "c": 7.715, "beta": 117.81}, "sites": [["Zr", "4c", 0.25, 0.25, 0], ["P", "4e", 0, 0.1303, 0.25], ["O", "8f", 0.0978, 0.2494, 0.1585], ["O", "8f", 0.1553, 0.0084, 0.408], ["F", "4e", 0, 0.6632, 0.25]], "relaxed_in": "r²SCAN", "starting_structure": "a guess, made by putting other elements into another crystal's structure, and relaxing or resizing it with learned potentials"}, "ground_state": {"method": "r²SCAN", "program": "our DFT code", "energy_above_hull_meV_per_atom": 7, "magnetic_order": "none"}, "notes_on_the_results": {"notes": ["Charges from +1 to −1 were calculated, in a supercell of 70 atoms whose images lie 10.7 Å apart. There, at one mean-value k-point, away from Γ, VASP relaxed 14 defect structures with PBEsol, and then, with r²SCAN, the best at each charge that the defect held. A relaxation stops, often at its first step in the second functional, once it is predicted to gain under 4 meV more in the first or 8 meV in the second, and that gain is counted. One that runs out of steps may have up to 50 meV left. The size correction (after Kumagai and Oba) uses a static permittivity of 7.9 to 10.6 by axis. Of two sites it is on the one that is lowest at a charge of +1, by 0.01 eV in PBEsol. Its other charges were started only there, and on another site its levels may differ.", "Aligned by the mean electrostatic potential, HSE06's valence-band top lies 0.80 eV below r²SCAN's, and its conduction-band bottom 0.42 eV above r²SCAN's, whose gap is 4.91 eV with the supercell's settings. Unless it is said below, a deep level stays put while those edges move, so its depth changes by that edge's shift.", "The level (+1/−1) takes more than one electron at once (negative U), and there the charge 0 lies 0.65 eV higher.", "At a charge of +1, it has 1 P at 1.63 Å and 1 Zr at 2.37 Å, where O had 1 P at 1.54 Å and 1 Zr at 2.05 Å. At a charge of −1, it has 1 Zr at 1.95 Å, where O had 1 P at 1.54 Å and 1 Zr at 2.05 Å (of which 1 P is now 2.76 Å away), and lies 1.6 Å off the site.", "These energies put the crystal 7 meV per atom above its competing phases of other formulas, which is within the functional's error, so it is taken as level with them, which narrows the chemical potentials' range or fixes them.", "F₂ and O₂ are taken as no richer than at 1000 K and 1 bar, and all else is at 0 K. With the Fermi level less than 2.81 eV above the valence-band top its energy is below zero, so it would form until it had pushed the Fermi level back.", "Only the nearest neighbours are listed, so longer bonds may be left out. HSE06 often makes so wide a gap too narrow, by a few tenths of an eV or, in the widest, by over 2 eV, so levels may lie further from one edge or both than is given, and one just inside the true gap may be missed. The edges' error also passes into the formation energies of charged states, and of those with a shallow or localised carrier."], "on_the_method": {"known_error": "This sort of defect wasn't checked systematically, but donors' levels deeper than 0.1 eV were 0.4 eV from measured ones on average, and anion vacancies' 0.6 eV; formation energies were 0.5 eV off for Schottky and Frenkel pairs, nearly all in halides, and a like calculation of neutral oxygen vacancies was 0.8 eV off."}}, "run_times": {"this_property": ["Our DFT code, r²SCAN single point (14 atoms, 45 k-points): 8 s on 4 vCPUs (Intel Xeon).", "Our DFT code, HSE06 single point with band energies (14 atoms, 45 k-points, bands at 5 k-points): 53 s on 16 vCPUs (Intel Xeon).", "Our DFT code, r²SCAN single point with band energies (14 atoms, 96 k-points, bands at 4 k-points): 11 s on 4 vCPUs (Intel Xeon).", "Our DFT code, r²SCAN DFPT Γ-point phonons, permittivity and Born charges with their ground state (14 atoms, 45 k-points, further k-points of its own for the field's response): 35 s on 16 vCPUs (Intel Xeon).", "pydefect, finite-size charge corrections, 13 runs: 2 to 3 s each on 4 vCPUs, summing to 28 s.", "Its runs, timed or not, include those on the perfect crystal, and any on an element, but not those behind its hull of competing phases."]}}